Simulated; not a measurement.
{"formula": "C6H14Cl2MnN2O4", "space_group": "P2_1", "property": "relaxed structure and formation energy", "method": {"name": "r²SCAN+rVV10", "program": "dft", "known_error": "On molecular and organic crystals with hydrogen in our tests, none with a Hubbard U, it put 14 formation energies 0.1 eV per atom below their measured enthalpies, and made volumes 5% too small, on average. Its competing phases and elements may have used any of our builds. Put on one zero, their energies agreed within 0.13 meV per atom in nine of ten, but about one magnetic run in fifty ended in another state."}, "notes": ["The hull is built from a list of measured and predicted phases of these elements, in the same method. Most of those were relaxed by a learned potential and then loosely by DFT, which in a few left the potential's cell as it was.", "In our tests the cohesive energies of 22 transition metals missed by 0.4 eV per atom on average, and a compound carries its elements' errors in proportion.", "The formation energy leaves out zero-point energy, which matters with so much hydrogen, and in our tests those of compounds rich in N–H bonds lay 0.06 to 0.19 eV per atom below their measured enthalpies.", "The cohesive energy is relative to free atoms, and not to free molecules.", "An organic compound can lie far above the hull and still keep, since its bonds change only over high barriers.", "The groups are judged by their atoms' distances, and leave out bonds to metals.", "A label such as N1 counts that element's sites, in the structure's order.", "Our list of phases has no other structure of this formula, so none was compared.", "Without a U, the gap in r²SCAN+rVV10 of a compound with moments on an open d shell can be several times too narrow.", "r²SCAN+rVV10 can choose the wrong magnetic order, or give one to a crystal that really has none."], "caution": "Some of these results are doubtful; see the notes after them.", "structure": {"cell": {"a": 6.235, "b": 11.425, "c": 8.156, "beta": 99.32}, "sites": [["N", "2a", 0.1287, 0, 0.3651], ["N", "2a", 0.391, 0.8729, 0.0588], ["H", "2a", -0.0133, 0.2209, 0.2044], ["H", "2a", 0.0283, 0.783, 0.5989], ["H", "2a", 0.0881, -0.0039, 0.2396], ["H", "2a", 0.173, 0.1319, 0.0141], ["H", "2a", 0.2583, 0.7858, 0.7583], ["H", "2a", 0.266, 0.9585, 0.4224], ["H", "2a", 0.2674, 0.5636, 0.7504], ["H", "2a", 0.2432, 0.9116, 0.0271], ["H", "2a", 0.266, 0.0708, 0.7111], ["H", "2a", 0.2562, 0.2564, 0.7871], ["H", "2a", 0.3223, 0.2541, 0.1031], ["H", "2a", 0.4155, 0.7124, 0.5496], ["H", "2a", 0.4539, 0.1168, 0.095], ["H", "2a", 0.5225, 0.9067, 0.0166], ["Mn", "2a", 0.2766, 0.549, 0.2881], ["C", "2a", 0.0054, 0.5512, 0.5485], ["C", "2a", 0.1184, 0.734, 0.7028], ["C", "2a", 0.1968, 0.6175, 0.6441], ["C", "2a", 0.3308, 0.1753, 0.0293], ["C", "2a", 0.3847, 0.2028, 0.8581], ["C", "2a", 0.4007, 0.768, 0.13], ["O", "2a", 0.0231, 0.0507, 0.6079], ["O", "2a", 0.2423, 0.7231, 0.1811], ["O", "2a", 0.3518, 0.6336, 0.5363], ["O", "2a", 0.4091, 0.0967, 0.7707], ["Cl", "2a", 0.1228, 0.4618, 0.0219], ["Cl", "2a", 0.421, 0.3721, 0.4465]], "relaxed_in": "r²SCAN+rVV10", "before_relaxation": {"source": "a measured one from the Crystallography Open Database", "space_group": "P2_1", "cell": {"a": 6.312, "b": 11.718, "c": 8.268, "beta": 99.47}, "sites": [["N", "2a", 0.1127, 0, 0.3678], ["N", "2a", 0.3807, 0.871, 0.0554], ["H", "2a", 0.0016, 0.219, 0.2393], ["H", "2a", 0.0304, 0.7752, 0.5944], ["H", "2a", 0.079, 0.0054, 0.271], ["H", "2a", 0.1895, 0.1441, 0.0006], ["H", "2a", 0.2141, 0.7817, 0.7469], ["H", "2a", 0.228, 0.9594, 0.424], ["H", "2a", 0.253, 0.5884, 0.728], ["H", "2a", 0.255, 0.9034, 0.036], ["H", "2a", 0.274, 0.0964, 0.722], ["H", "2a", 0.285, 0.2654, 0.789], ["H", "2a", 0.3205, 0.2494, 0.0802], ["H", "2a", 0.406, 0.7094, 0.563], ["H", "2a", 0.4335, 0.1307, 0.0741], ["H", "2a", 0.483, 0.8984, 0.025], ["Mn", "2a", 0.2819, 0.5551, 0.2885], ["C", "2a", 0.0131, 0.553, 0.5463], ["C", "2a", 0.1005, 0.7352, 0.6897], ["C", "2a", 0.1925, 0.6253, 0.6381], ["C", "2a", 0.327, 0.1812, 0.0168], ["C", "2a", 0.3864, 0.2118, 0.852], ["C", "2a", 0.3966, 0.7707, 0.1305], ["O", "2a", 0.0161, 0.0485, 0.607], ["O", "2a", 0.2428, 0.7258, 0.181], ["O", "2a", 0.344, 0.6434, 0.533], ["O", "2a", 0.406, 0.1102, 0.7605], ["Cl", "2a", 0.1334, 0.4706, 0.0224], ["Cl", "2a", 0.4385, 0.3838, 0.4384]]}}, "values": {"formation_energy_eV_per_atom": -0.634, "energy_above_hull_meV_per_atom": 132, "cohesive_energy_eV_per_atom": 4.29, "band_gap_eV": 3.46, "gap_is_direct": true, "least_direct_gap_eV": 3.46, "density_g_per_cm3": 1.76, "volume_Å3_per_atom": 9.89, "magnetic_order": "antiferromagnetic", "kind_of_order_is_decided_in_this_method": false, "net_moment_μB_per_formula_unit": 0.0, "covalent_groups_of_non_metals_per_formula_unit": {"C3H7NO2": 2}, "dimensions_of_bonding": 0, "is_polar": true, "nearest_neighbours_Å": {"H–O": 0.98, "N–H": 1.02, "H–C": 1.09, "C–O": 1.24, "H–Cl": 2.09, "Mn–O": 2.16}, "neighbours": {"N1 and N2": "2 H at 1.02 Å (120° apart) and 1 C at 1.31 to 1.33 Å", "H1, H2, H4, H5, H7, H10, H11 and H13": "1 C at 1.09 to 1.10 Å", "H3, H6, H8 and H14": "1 N at 1.02 Å, facing 1 Cl at 2.29 to 2.37 Å (N–H···Cl 159 to 178°)", "H9": "1 O at 0.99 Å, facing 1 O at 1.63 Å (O–H···O 171°)", "H12": "1 O at 0.98 Å, facing 1 Cl at 2.09 Å (O–H···Cl 172°)", "Mn": "4 O (1 at 2.16, 2 at 2.17 and 1 at 2.22 Å) and 2 Cl at 2.44 and 2.49 Å [MnO₄Cl₂ octahedron, angles 73 to 101°]", "C1 and C6": "1 O at 1.24 to 1.26 Å, 1 N at 1.31 to 1.33 Å (O–C–N 122 to 123°) and 1 C at 1.52 Å", "C2 and C4": "3 H at 1.09 Å and 1 C at 1.52 Å", "C3 and C5": "1 H at 1.10 Å, 1 O at 1.42 to 1.43 Å and 2 C at 1.52 Å", "O1 and O2": "1 C at 1.24 to 1.26 Å and 1 Mn at 2.17 Å (C–O–Mn 114 to 119°)", "O3 and O4": "1 H at 0.98 to 0.99 Å, 1 C at 1.42 to 1.43 Å and 1 Mn at 2.16 to 2.22 Å (C–O–Mn 116 to 120°)", "Cl1": "3 H (1 at 2.32, 1 at 2.35 and 1 at 2.37 Å) (bonded to other atoms) and 1 Mn at 2.44 Å", "Cl2": "1 H at 2.09 Å (bonded to another atom) and 1 Mn at 2.49 Å"}, "lowest_mixture_of_other_formulas": [{"formula": "NH4Cl", "space_group": "P-43m", "share_of_atoms": 0.414, "formation_energy_eV_per_atom": -0.706, "structure_is_from": "the Materials Project"}, {"formula": "H2O", "space_group": "R-3", "share_of_atoms": 0.207, "formation_energy_eV_per_atom": -1.067, "structure_is_from": "the Materials Project"}, {"formula": "C", "share_of_atoms": 0.198}, {"formula": "MnO(OH)", "space_group": "P2_1/c", "share_of_atoms": 0.138, "formation_energy_eV_per_atom": -1.754, "structure_is_from": "the Materials Project"}, {"formula": "CH4", "space_group": "I-43m", "share_of_atoms": 0.043, "formation_energy_eV_per_atom": -0.258, "structure_is_from": "the Materials Project"}], "energy_above_that_mixture_meV_per_atom": 132}, "measured": ["Measured at an unlisted temperature: a = 6.312 Å, b = 11.718 Å, c = 8.268 Å and β = 99.47° (Lemoine et al., Acta Crystallographica E, 2008; COD 2217793). The relaxed volume is 5.0% smaller. In the measured cell, the relaxed fractional coordinates put every atom but H within 0.16 Å of its measured place, and every H within 0.32 Å. A measured place of H is often rough, above all where it was found with X-rays, which hardly see H and put it too near the atom that it is bonded to.", "Measured: volume 10.40 Å³/atom (293 K, diffraction)."], "notes_on_the_results": {"notes": ["DFT reaches this structure both by itself and after a learned potential has taken the relaxation's first steps. No distortion of lower symmetry was looked for, except any that an order of spins or orbitals brings, so the crystal may be unstable against one.", "The lowest orders that were compared lie within 1 meV per magnetic atom of each other, so in this method the crystal would order only below about 10 K, if at all, unless other pairs of spins couple more strongly.", "The strongest bonds, judged by their lengths, form separate MnC₆O₄N₂H₁₄Cl₂ groups, and the shortest contact between those is H–O at 1.63 Å. Between atoms other than H it is O–O at 2.61 Å.", "The formation energy is relative to N₂ molecules, H₂ molecules, antiferromagnetic δ-Mn (lower in r²SCAN+rVV10 than its usual form), graphite, O₂ molecules and Cl₂ molecules.", "The relaxed crystal is itself among the listed phases, and the Materials Project or the COD lists a sample in its space group.", "The magnetic order is undecided, since the lowest states are too close to rank with confidence.", "The gap depends on the order: in r²SCAN+rVV10 and on the same k-points, another state, with a net moment of 5.0 μB per formula unit, has a gap that is 0.07 eV narrower.", "The band gap is direct, at the zone-boundary point k = (0.5, 0, 0). The valence bands are as high at Γ, to within 0.01 eV. Here k is in the reciprocal axes of the conventional cell."]}, "run_times": {"relaxation_and_ground_state": ["The learned potential PET-OMat, first guess at the structure, which DFT may not use (58 atoms): 25 s on 4 vCPUs (AMD EPYC).", "r²SCAN+rVV10 single point, 16 runs (spin-polarised): from 10 s (58 atoms, 12 k-points, light settings) to 64 s (116 atoms, 6 k-points, light settings) on 16 vCPUs, summing to 5.1 min.", "r²SCAN+rVV10 relaxation, 4 runs (58 atoms, spin-polarised): from 52 s (72 k-points, 2 steps) to 91 s (20 k-points, 14 steps) on 16 vCPUs (AMD EPYC), summing to 4.8 min.", "r²SCAN+rVV10 single point with band energies, 2 runs (58 atoms, 72 k-points, spin-polarised): 82 s (bands at 16 k-points) and 2.9 min (bands at 110 k-points) on 16 vCPUs.", "Together these used 3.8 vCPU-hours."]}}